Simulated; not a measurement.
{"formula": "TmAu2In", "space_group": "Fm-3m", "property": "surface energy and work function", "of": {"face": "(1 1 1)", "termination": "half a plane of In, with Au at 0.99 Å beneath it as cut"}, "method": {"name": "r²SCAN on a slab", "program": "our DFT code", "known_error": "In our r²SCAN tests, work functions were 0.2 eV too low on average and up to 0.7 (37 faces of 16 crystals), and five elements' mean surface energies within 21% of measurement; compounds' are untested."}, "notes": ["The surface stress is rough: in our test on one face of a metal, it went from 0.8 to 1.9 N/m with the mesh and the thickness.", "The cut leaves half of one plane on each side, and a face that ends in a whole plane can have very different values.", "The cut breaks 19.5 Au–In (2.98 Å), 14.6 Au–Au (3.44 Å), 14.6 Tm–In (3.44 Å) and 9.8 Tm–Au (2.98 Å) bonds per nm², for the two new faces together.", "The slab is bare and stoichiometric. A learned potential (PET-OMat) chose its cut and starting positions, from which r²SCAN relaxed it. A reconstruction may have been missed, and no other thickness was tried.", "The values leave out spin–orbit coupling.", "The remaining notes are on the crystal's structure and ground state.", "Tm is calculated as trivalent, with its 4f electrons held in the core, so their moment and levels are left out. Its PAW file is pslibrary's, regenerated with an added f projector that was set by agreement with VASP.", "The ground state's values with spin–orbit coupling are our DFT code's without it, plus the changes that VASP finds in r²SCAN, since our DFT code can't add it with our PAW files that hold 4f electrons in the core."], "values": {"surface_energy_J_per_m2": 1.08, "work_function_eV": 4.38, "tensile_surface_stress_averaged_over_directions_N_per_m": 1.3, "outer_atoms_move_out_from_slab_middle_A": {"In": -0.21}}, "structure": {"cell": {"a": 6.879}, "sites": [["Tm", "4a", 0, 0, 0], ["Au", "8c", 0.25, 0.25, 0.25], ["In", "4b", 0.5, 0.5, 0.5]], "relaxed_in": "r²SCAN", "starting_structure": "a measured one from the Crystallography Open Database", "slab": {"atoms": 32, "thickness_A": 15.9, "surface_cell": {"a": 4.86, "b": 8.42, "gamma": 90.0}}}, "ground_state": {"method": "r²SCAN", "program": "our DFT code", "energy_above_hull_meV_per_atom": 0, "magnetic_order_without_4f_moments": "none"}, "notes_on_the_results": {"notes": ["Another cut of this face gives 1.1 J/m², as the mean of its two sides."]}, "run_times": {"this_property": ["The learned potential PET-OMat, first guess at the structure, which DFT may not use (4 atoms): 6 s on 4 vCPUs (AMD EPYC).", "The learned potential PET-OMat, screening and relaxations of candidate slabs, 3 runs (at most 112 atoms): from 30 s (1 face) to 1.9 min (8 faces) on 16 vCPUs (AMD EPYC), summing to 3.0 min.", "Our DFT code, r²SCAN relaxation in a fixed cell, 5 runs (cell with vacuum): from 19 s (16 atoms, 64 k-points, 5 steps) to 2.2 min (32 atoms, 40 k-points, 5 steps) on 16 vCPUs (Intel Xeon), summing to 4.8 min.", "Our DFT code, r²SCAN single point, 6 runs: from 20 s (16 atoms, 144 k-points, cell with vacuum) to 1.8 min (32 atoms, 84 k-points, cell with vacuum) on 16 vCPUs (Intel Xeon), summing to 6.4 min.", "Our DFT code, r²SCAN single point, 3 runs (4 atoms): from 55 s (2,448 k-points) to 97 s (2,592 k-points) on 4 vCPUs (Intel Xeon), summing to 3.5 min.", "Together these used 4.0 vCPU-hours.", "These runs were for 5 cuts of its faces together."]}}